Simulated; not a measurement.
{"formula": "Mg3Pd2As2", "space_group": "Pbcm", "property": "relaxed structure and formation energy", "method": {"name": "r²SCAN", "program": "dft", "known_error": "On compounds other than oxides and halides in our tests, it missed measured formation enthalpies by 0.06 eV per atom and volumes by 1.6% on average. Its competing phases and elements may have used any of our builds. Put on one zero, their energies agreed within 0.13 meV per atom in nine of ten, but about one magnetic run in fifty ended in another state."}, "notes": ["A learned potential took the relaxation's first steps, and DFT finished it. No distortion of lower symmetry was looked for, except any that an order of spins or orbitals brings, so the crystal may be unstable against one.", "The hull is built from a list of measured and predicted phases of these elements, in the same method. Most of those were relaxed by a learned potential and then loosely by DFT, which in a few left the potential's cell as it was.", "In our tests the cohesive energies of 22 transition metals missed by 0.4 eV per atom on average, and a compound carries its elements' errors in proportion.", "The states at the Fermi level are averaged over about 0.1 eV.", "A label such as Mg1 counts that element's sites, in the structure's order.", "The formation energy is relative to hcp Mg, fcc Pd (ferromagnetic in r²SCAN, unlike the real metal; the moments lower that metal by about 10 meV per Pd atom) and black As (not its usual form).", "Our list of phases has no other structure of this formula, so none was compared."], "structure": {"cell": {"a": 5.32, "b": 7.112, "c": 12.987}, "sites": [["Mg", "4d", 0.1322, 0.2146, 0.25], ["Mg", "8e", 0.3731, 0.5806, 0.1074], ["Pd", "8e", 0.097, 0.5847, 0.592], ["As", "4c", 0.2522, 0.25, 0], ["As", "4d", 0.3687, 0.866, 0.25]], "relaxed_in": "r²SCAN", "before_relaxation": {"source": "a calculated one from the Alexandria database", "space_group": "Pbcm", "cell": {"a": 5.378, "b": 7.228, "c": 12.948}, "sites": [["Mg", "4d", 0.1304, 0.2169, 0.25], ["Mg", "8e", 0.3689, 0.5849, 0.1056], ["Pd", "8e", 0.1026, 0.5799, 0.5928], ["As", "4c", 0.244, 0.25, 0], ["As", "4d", 0.3802, 0.8685, 0.25]]}}, "values": {"formation_energy_eV_per_atom": -0.634, "energy_above_hull_meV_per_atom": 69, "cohesive_energy_eV_per_atom": 3.36, "band_gap_eV": 0.0, "states_at_fermi_level_per_eV_per_atom": 0.17, "unenhanced_sommerfeld_coefficient_mJ_per_K2_per_mol_of_atoms": 0.4, "density_g_per_cm3": 5.89, "volume_Å3_per_atom": 17.55, "magnetic_order": "none", "dimensions_of_bonding": 3, "is_polar": false, "nearest_neighbours_Å": {"Pd–As": 2.5, "Mg–As": 2.72}, "neighbours": {"Mg1": "5 As (1 at 2.78, 2 at 2.87 and 2 at 3.32 Å) and 4 Pd (2 at 2.78 and 2 at 2.96 Å)", "Mg2": "4 As at 2.72 to 2.81 Å and 4 Pd at 2.77 to 3.06 Å", "Pd": "3 As (1 at 2.50, 1 at 2.53 and 1 at 2.79 Å), 6 Mg at 2.77 to 3.06 Å and 1 Pd at 2.87 Å", "As1": "4 Pd (2 at 2.50 and 2 at 2.79 Å) and 6 Mg (2 at 2.72, 2 at 2.81 and 2 at 3.32 Å)", "As2": "2 Pd at 2.53 Å and 7 Mg at 2.75 to 2.87 Å"}, "shortest_distances_of_other_pairs_Å": {"Mg–Mg": 3.31}, "lowest_mixture_of_other_formulas": [{"formula": "Mg3As2", "space_group": "Ia-3", "share_of_atoms": 0.476, "formation_energy_eV_per_atom": -0.794, "structure_is_from": "the Materials Project"}, {"formula": "Mg2Pd5As", "space_group": "Pbam", "share_of_atoms": 0.381, "formation_energy_eV_per_atom": -0.615, "structure_is_from": "Alexandria"}, {"formula": "MgPdAs", "space_group": "I4/mmm", "share_of_atoms": 0.143, "formation_energy_eV_per_atom": -0.636, "structure_is_from": "our own calculations"}], "energy_above_that_mixture_meV_per_atom": 69}, "notes_on_the_results": {"notes": ["Through its 5 As, Mg1 shares faces with 2 Mg, edges with 2 Mg and 4 Pd, and corners with 18 Mg (Mg–As–Mg 74 to 158°) and 6 Pd. Through its 4 As, Mg2 shares a face with 1 Mg, edges with 5 Mg and 1 Pd, and corners with 9 Mg (Mg–As–Mg 74 to 154°) and 10 Pd. Through its 3 As, Pd shares edges with 3 Mg and 1 Pd, and corners with 13 Mg and 5 Pd (Pd–As–Pd 84 to 146°).", "No moments survive from a start with parallel spins."]}, "run_times": {"relaxation_and_ground_state": ["The learned potential PET-MAD, first guess at the structure, which DFT may not use (28 atoms): 13 s on 4 vCPUs (Intel Xeon).", "r²SCAN single point (28 atoms, 24 k-points, spin-polarised): 76 s on 4 vCPUs (Intel Xeon).", "r²SCAN single point, 3 runs (28 atoms): from 26 s (105 k-points, light settings) to 37 s (192 k-points) on 16 vCPUs (Intel Xeon), summing to 90 s.", "r²SCAN relaxation (28 atoms, 105 k-points, 7 steps): 37 s on 16 vCPUs (AMD EPYC).", "r²SCAN single point with band energies (28 atoms, 108 k-points, bands at 108 k-points): 44 s on 16 vCPUs (Intel Xeon).", "Together these used 52 vCPU-minutes."]}}